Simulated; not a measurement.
{"guest": "Al", "face": "Ir(211)", "about": "Al in place of Ir, from the face inwards. That bears on whether it gathers at the face of a growing film of Ir, or is buried in it. The face was cut from the crystal with a = 3.86 Å. It has (111) terraces three atoms wide, between (100) steps.", "method": "Plane-wave PAW DFT in VASP 6.6.1, with its usual datasets at 450 eV. rev-vdW-DF2 made the structures, from the proposals of the learned potential PET-MAD. RPBE, BEEF-vdW and r²SCAN+rVV10 are single points on those, with all lengths scaled to each one's own lattice. The face is an ideal one, in a small cell with no other defect, and energies are electronic unless they say otherwise. The slab is Ir56, 10.1 Å thick with its lowest 16 atoms held, in a cell of 0.73 nm² by 23.7 Å. Its k-mesh is 3×3 for structures and 4×4 shifted for energies, which are extrapolated from a Gaussian smearing of 0.2 eV, and have a dipole correction. The slab's runs have no spin, and each state was tested for a magnet from one start in rev-vdW-DF2. Against rev-vdW-DF2's, lengths are +0.7% in RPBE, +0.6% in BEEF-vdW, -0.4% in r²SCAN+rVV10. The guest is counted from solid Al, and the atom that it replaces from solid Ir.", "search": "One Ir atom was replaced in each of 4 of its planes. At each site, PET-MAD relaxed 32 starts up to 1.5 Å off the site, and DFT the lowest one or two that stayed within 2.4 Å of it and left the other atoms on theirs. Any structure in which whole planes of the film had slid was set aside, even if lower, since these values are for the unfaulted film. The guest may be lower between the atoms, on top of the face, or where a neighbour has filled the site, none of which is sought here, and nor is any barrier.", "known_errors": ["Our check against measurements, mostly quoted ones, had only lone atoms in pure metals, with no halogen and only two on a lattice site. It added the interstitials' zero-point energies. For the deepest H's energy against the enthalpy of solution in the bulk, in 14 cases (H), rev-vdW-DF2 was off by a mean 0.11 eV (24% of their mean size), and by 21% in the changes between them, which met our mark. The first figure is 42% in RPBE, 52% in BEEF-vdW and 23% in r²SCAN+rVV10. For the face's state against the deepest, beside the enthalpy of segregation, in 15 cases (C, S, Si and H), rev-vdW-DF2 was off by a mean 0.29 eV (23% of their mean size), and by 56% in the changes between them, which missed our mark. The first figure is 25% in RPBE, 25% in BEEF-vdW and 30% in r²SCAN+rVV10. Those on a lattice site were off by 0.70 eV (50%) and 0.75 eV (79%), against measurements that we had marked beforehand as weak.", "In random samples, the differences between a case's states and tops moved by a mean 0.01 eV (1% of their mean size) and at most 0.10 eV, in 174 cases, with two more k-points each way in rev-vdW-DF2. Lone atoms' formation energies then moved by a mean 0.01 eV (1% of their mean size) and at most 0.14 eV, in 171 cases. The Bader charges' grid wasn't tested.", "Our DFT code, a second code with its own datasets, differed on the energies between states and tops by a mean 0.02 eV (1% of their mean size) and at most 0.14 eV, in 122 cases, and in r²SCAN+rVV10 by a mean 0.02 eV (1% of their mean size) and at most 0.15 eV, in 122 cases. It didn't repeat the formation energies.", "On lattice sites, a larger slab moved those differences in rev-vdW-DF2 by a mean 0.11 eV (13% of their mean size) and at most 0.53 eV, in 18 cases, and the formation energies by a mean 0.09 eV (5% of their mean size) and at most 0.59 eV, in 20 cases.", "Between the atoms, a larger slab moved those differences in rev-vdW-DF2 by a mean 0.08 eV (4% of their mean size) and at most 0.37 eV, in 9 cases, and the formation energies by a mean 0.05 eV (4% of their mean size) and at most 0.20 eV, in 9 cases.", "With three times the starts, on the same potential, 1 of 119 states and 1 of 15 tops were new or over 0.05 eV lower."], "sites": [{"site_under_the_outermost_atoms_Å": 0.0, "the_guest_lies": "in the site", "formation_energy_eV": {"rev-vdW-DF2": -2.27, "RPBE": -2.03, "BEEF-vdW": -2.08, "r²SCAN+rVV10": -2.36, "range": "0.33 eV, 15% of their mean size", "signs": "agree"}, "energy_over_that_at_4.6_Å_eV": {"rev-vdW-DF2": -1.0, "RPBE": -0.72, "BEEF-vdW": -0.76, "r²SCAN+rVV10": -0.92, "range": "0.28 eV, 33% of their mean size", "signs": "agree"}, "in_rev-vdW-DF2": {"move_off_the_site_Å": 0.04, "height_over_the_clean_face's_outermost_atoms_Å": 0.03, "nearest_neighbours_Å": {"Ir": [2.65, 2.65, 2.69, 2.69, 2.71, 2.76, 2.76]}, "bader_charge_e": 1.57, "largest_move_of_a_film_atom_Å": 0.03, "it_and_its_neighbours_Å": "Al 0.00 0.00 0.03; Ir -0.79 -1.11 -2.24; Ir 0.93 0.99 -2.24; Ir -0.83 2.44 -0.72; Ir -2.56 0.33 -0.72; Ir 1.79 -1.46 -1.38; Ir -1.76 -2.13 0.01; Ir 1.73 2.15 0.01"}}, {"site_under_the_outermost_atoms_Å": 0.7, "the_guest_lies": "in the site", "formation_energy_eV": {"rev-vdW-DF2": -2.09, "RPBE": -1.97, "BEEF-vdW": -2.01, "r²SCAN+rVV10": -2.25, "range": "0.28 eV, 13% of their mean size", "signs": "agree"}, "energy_over_that_at_4.6_Å_eV": {"rev-vdW-DF2": -0.82, "RPBE": -0.66, "BEEF-vdW": -0.7, "r²SCAN+rVV10": -0.81, "range": "0.16 eV, 21% of their mean size", "signs": "agree"}, "in_rev-vdW-DF2": {"move_off_the_site_Å": 0.14, "height_over_the_clean_face's_outermost_atoms_Å": -0.62, "nearest_neighbours_Å": {"Ir": [2.61, 2.62, 2.65, 2.65, 2.75, 2.75, 2.77, 2.77, 2.88]}, "bader_charge_e": 1.92, "largest_move_of_a_film_atom_Å": 0.09, "it_and_its_neighbours_Å": "Al 0.00 0.00 -0.62; Ir 0.86 -2.39 -0.01; Ir 2.52 -0.37 -0.01; Ir -2.51 0.28 -1.40; Ir -0.78 2.41 -1.40; Ir -0.77 -1.11 -3.01; Ir 0.94 0.98 -3.01; Ir -1.66 -2.22 -0.71; Ir 1.84 2.07 -0.71; Ir 1.83 -1.49 -2.26"}}, {"site_under_the_outermost_atoms_Å": 2.2, "the_guest_lies": "in the site", "formation_energy_eV": {"rev-vdW-DF2": -1.82, "RPBE": -1.85, "BEEF-vdW": -1.86, "r²SCAN+rVV10": -2.04, "range": "0.22 eV, 12% of their mean size", "signs": "agree"}, "energy_over_that_at_4.6_Å_eV": {"rev-vdW-DF2": -0.55, "RPBE": -0.54, "BEEF-vdW": -0.55, "r²SCAN+rVV10": -0.61, "range": "0.07 eV, 12% of their mean size", "signs": "agree"}, "in_rev-vdW-DF2": {"move_off_the_site_Å": 0.04, "height_over_the_clean_face's_outermost_atoms_Å": -2.27, "nearest_neighbours_Å": {"Ir": [2.58, 2.58, 2.66, 2.69, 2.69, 2.71, 2.73, 2.73, 2.74, 2.74, 2.8, 2.8]}, "bader_charge_e": 2.16, "largest_move_of_a_film_atom_Å": 0.08, "it_and_its_neighbours_Å": "Al 0.00 0.00 -2.27; Ir 0.81 1.06 -0.07; Ir -0.88 -1.00 -0.07; Ir 1.71 -1.40 -3.74; Ir 0.88 1.06 -4.58; Ir -0.87 -1.07 -4.58; Ir -1.72 1.40 -0.72; Ir -0.87 2.47 -3.03; Ir -2.60 0.36 -3.03; Ir -1.72 -2.14 -2.25; Ir 1.75 2.11 -2.25; Ir 2.62 -0.36 -1.36; Ir 0.87 -2.50 -1.36"}}, {"site_under_the_outermost_atoms_Å": 4.6, "the_guest_lies": "in the site", "formation_energy_eV": {"rev-vdW-DF2": -1.27, "RPBE": -1.31, "BEEF-vdW": -1.31, "r²SCAN+rVV10": -1.44, "range": "0.17 eV, 13% of their mean size", "signs": "agree"}, "in_rev-vdW-DF2": {"move_off_the_site_Å": 0.01, "height_over_the_clean_face's_outermost_atoms_Å": -4.6, "nearest_neighbours_Å": {"Ir": [2.7, 2.7, 2.7, 2.7, 2.71, 2.71, 2.71, 2.72, 2.73, 2.73, 2.75, 2.75]}, "bader_charge_e": 2.14, "largest_move_of_a_film_atom_Å": 0.02, "it_and_its_neighbours_Å": "Al 0.00 0.00 -4.60; Ir 0.88 1.03 -6.93; Ir -0.84 -1.07 -6.93; Ir 0.87 1.03 -2.26; Ir -0.84 -1.06 -2.26; Ir -2.58 0.34 -5.36; Ir -0.85 2.45 -5.36; Ir 1.73 -1.41 -6.14; Ir -1.73 1.41 -3.04; Ir 0.86 -2.46 -3.78; Ir 2.58 -0.35 -3.78; Ir 1.74 2.12 -4.59; Ir -1.73 -2.13 -4.59"}}], "run_times": ["rev-vdW-DF2 single points on a crystal at several volumes in VASP, 2 runs (1 atoms): 359 to 364 s each on 16 vCPUs (AMD EPYC).", "RPBE single points on a crystal at several volumes in VASP, 2 runs (1 atoms): 19 to 35 s each on 16 vCPUs (AMD EPYC).", "BEEF-vdW single points on a crystal at several volumes in VASP, 2 runs (1 atoms): 226 to 347 s each on 16 vCPUs (AMD EPYC, Intel Xeon).", "r²SCAN+rVV10 single points on a crystal at several volumes in VASP, 2 runs (1 atoms): 80 to 100 s each on 16 vCPUs (AMD EPYC).", "a search with the learned potential PET-MAD, 5 runs (56 atoms): 35 to 71 s each on 16 vCPUs (AMD EPYC, Intel Xeon).", "rev-vdW-DF2 relaxation of a slab in VASP, with the learned potential PET-MAD choosing the steps, 6 runs (56 atoms): 639 to 1,118 s each on 16 vCPUs (AMD EPYC, Intel Xeon).", "rev-vdW-DF2 single point on a slab in VASP, with Bader's charges by critic2, 5 runs (56 atoms): 480 to 645 s each on 16 vCPUs (AMD EPYC, Intel Xeon).", "RPBE, BEEF-vdW and r²SCAN+rVV10 single points on a slab in VASP, 5 runs (56 atoms): 1,868 to 2,697 s each on 16 vCPUs (AMD EPYC).", "rev-vdW-DF2 test for spin in VASP, 5 runs (56 atoms): 1,341 to 1,957 s each on 16 vCPUs (AMD EPYC, Intel Xeon)."]}